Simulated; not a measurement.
{"formula": "LiCrW2O8", "space_group": "C2/c", "property": "lattice thermal conductivity", "of": {"temperature_K": 300}, "method": {"name": "the phonons' Boltzmann equation with three-phonon, four-phonon and isotope scattering but none by spins, and wave-like tunnelling between branches, on forces from r²SCAN+U", "program": "The DFT code, phono3py 4.13 and FourPhonon 1.3, with our own scripts for the force constants", "known_error": "In our test of r²SCAN near 300 K on 44 crystals that are bonded in three dimensions, it lay typically 13% above single crystals' measured values and 50% above polycrystals', and one in ten was off by a factor of 2. None of those was a metal or a magnet, or held hydrogen."}, "notes": ["Cr and W are ordered here on sites with like surroundings, over which a real sample may mix them at random. The conductivity is the ordered model's. Scattering by disorder is left out, so the disordered alloy's may be several times lower, above all where it mixes unlike masses.", "The conductivity is a mean over directions, for the perfect lattice as it is at 0 K, whether or not that survives to this temperature.", "The force constants were fitted to the forces in 70 randomly displaced supercells, with Born charges found by perturbation theory with PBEsol+U, on the crystal as relaxed in that, with a U of 2.8 eV on Cr and 6.2 eV on W.", "The forces are those of the antiferromagnetic state that was calculated, at 0 K. Heat that the spins carry is left out, and so is their scattering of phonons. That scattering would lower the lattice's part, above all where the spins are disordered. In our test at 300 K, MnF₂, MnO and MnTe, and NiO and Fe₂O₃ with a U, came out at 0.7 to 1.4 times their measured conductivities, but Cr₂O₃ at 3.4 times.", "The strongest bonds set the cubic forces' share, which says little of a loosely held atom.", "The carriers' medians are weighted by the heat that each mode carries, and that of the free path needn't be the product of the other two. These medians follow whichever modes still carry the heat, so more scattering can raise them.", "The carriers' speed along a direction is only its part that way, and the figures that name no direction are of the mean.", "Branches are counted from the lowest at each wavevector.", "The phonons' mesh has 270 wavevectors, and a listed mode's share of the heat is that of all its equivalent wavevectors together. The modes nearest Γ also stand for the longer waves that the mesh misses, so their shares, and those of the lowest frequencies, depend on the mesh.", "Tunnelling between branches is in the conductivity, and is left out of the shares of the heat and of the medians.", "The heat capacity and the diffusivity too are the vibrations' alone.", "Wavevectors q are in the reciprocal axes of the conventional cell. After ≡ comes the shortest equivalent one.", "The values leave out spin–orbit coupling.", "The remaining notes are on the crystal's structure and ground state.", "In our tests on oxides, the gap in r²SCAN with a U missed measured ones by 0.5 eV on average, and was about as often too wide as too narrow.", "r²SCAN+U can choose the wrong magnetic order, or give one to a crystal that really has none."], "values": {"conductivity_W_per_m_K": 5.4, "conductivity_by_axis_W_per_m_K": {"a": 4.6, "b": 3.8, "c": 7.8}, "isotopically_pure_conductivity_W_per_m_K": 5.5, "conductivity_in_100_nm_grains_W_per_m_K": 3.9, "conductivity_by_axis_within_one_100_nm_grain_W_per_m_K": {"a": 3.4, "b": 2.7, "c": 5.6}, "frequency_below_which_heat_is_carried_in_100_nm_grains_cm-1": {"50%": 74, "90%": 296}, "percent_of_heat_by_the_lowest_three_branches_in_100_nm_grains": 64, "lattice_thermal_diffusivity_mm2_per_s": 1.9, "isochoric_heat_capacity_MJ_per_m3_K": 2.8, "heat_carriers": {"median_free_path_nm": 34, "median_speed_km_per_s": 2.8, "median_lifetime_ps": 11, "percent_of_heat_capacity_that_carries_half_the_heat": 0.95}, "heat_carriers_along_the_best_direction": {"median_speed_km_per_s": 2.2, "median_lifetime_ps": 10, "percent_of_heat_capacity_that_carries_half_the_heat": 0.79}, "heat_carriers_along_the_worst_direction": {"median_speed_km_per_s": 2.2, "median_lifetime_ps": 13, "percent_of_heat_capacity_that_carries_half_the_heat": 0.3}, "frequency_below_which_heat_is_carried_cm-1": {"50%": 62, "90%": 223}, "percent_of_heat_by_frequency_cm-1": {"0 to 50": 34, "50 to 100": 45, "100 to 150": 8, "150 to 200": 3, "200 to 250": 2, "250 to 300": 2, "300 to 350": 1, "350 to 400": 2, "over 400": 4}, "percent_of_heat_by_branch": {"1": 27, "2": 28, "3": 18, "4": 4, "5": 4, "6": 2, "7 to 72": 17}, "modes_that_carry_the_most_heat": [{"branch": 2, "at": "q = (0, 0, 1/9)", "equivalent_wavevectors": 2, "frequency_cm-1": 26, "speed_km_per_s": 3.4, "lifetime_ps": 77, "percent_of_heat": 3.6}, {"branch": 3, "at": "q = (0, 0, 1/9)", "equivalent_wavevectors": 2, "frequency_cm-1": 46, "speed_km_per_s": 5.9, "lifetime_ps": 20, "percent_of_heat": 2.8}, {"branch": 2, "at": "q = (0, 1/3, 0)", "equivalent_wavevectors": 2, "frequency_cm-1": 35, "speed_km_per_s": 3.4, "lifetime_ps": 38, "percent_of_heat": 2.5}, {"branch": 1, "at": "q = (1/5, 1/3, 0)", "equivalent_wavevectors": 4, "frequency_cm-1": 35, "speed_km_per_s": 2.8, "lifetime_ps": 34, "percent_of_heat": 2.2}, {"branch": 2, "at": "q = (1/5, 0, 1/9)", "equivalent_wavevectors": 2, "frequency_cm-1": 32, "speed_km_per_s": 3.0, "lifetime_ps": 68, "percent_of_heat": 2.2}, {"branch": 1, "at": "q = (1/5, 0, −1/9)", "equivalent_wavevectors": 2, "frequency_cm-1": 34, "speed_km_per_s": 3.1, "lifetime_ps": 53, "percent_of_heat": 1.8}, {"branch": 3, "at": "q = (0, 1/3, 1/9)", "equivalent_wavevectors": 4, "frequency_cm-1": 67, "speed_km_per_s": 4.8, "lifetime_ps": 9.4, "percent_of_heat": 1.8}, {"branch": 3, "at": "q = (0, 1/3, 0)", "equivalent_wavevectors": 2, "frequency_cm-1": 51, "speed_km_per_s": 4.9, "lifetime_ps": 13, "percent_of_heat": 1.7}], "heat_capacity_weighted_anharmonic_linewidth_percent_of_frequency": 2.2, "cubic_forces_at_classical_thermal_displacements_percent_of_harmonic": 14, "four_phonon_percent_of_heat_carrying_phonons_scattering": 7, "tunnelling_percent_of_conductivity": 8}, "structure": {"cell": {"a": 9.236, "b": 11.37, "c": 4.888, "beta": 90.41}, "sites": [["Li", "4e", 0, 0.1541, 0.25], ["Cr", "4e", 0, 0.6749, 0.25], ["W", "8f", 0.2494, 0.4086, 0.2597], ["O", "8f", 0.1183, 0.3187, 0.085], ["O", "8f", 0.1228, 0.1955, 0.6048], ["O", "8f", 0.135, 0.4399, 0.5815], ["O", "8f", 0.1465, 0.0476, 0.051]], "relaxed_in": "r²SCAN+U (U = 1 eV on Cr and 3 eV on W)", "starting_structure": "a calculated one from the Materials Project"}, "ground_state": {"method": "r²SCAN+U", "program": "dft", "energy_above_hull_meV_per_atom": 0, "magnetic_order": "antiferromagnetic"}, "notes_on_the_results": {"notes": ["The conductivity would be 9% higher without four-phonon scattering, and unchanged in the relaxation-time approximation.", "Our own correction for the longest sound waves, which phono3py's mesh samples poorly, gives 13% of the conductivity.", "The grains' walls are taken to scatter every phonon. The conductivity in grains includes 0.46 W/(m K) of tunnelling, which was calculated again with the walls' scattering added to the modes' widths. The values by axis within one grain include tunnelling.", "Tunnelling isn't calculated again for the mean values without four-phonon scattering and with one isotope of each element, but is held at 0.46 W/(m K).", "By the fitted force constants, the lowest optical mode at Γ is 94 cm⁻¹, moving the atoms mostly along b, with 81% of its kinetic energy on W and 15% on O; and the lowest mode of the waves that double the cell, at the zone-boundary point q = (1, 0, 0) ≡ (0, 1, 0), is 53 cm⁻¹, moving the atoms mostly along a, with 78% of its kinetic energy on W and 13% on O. A mode can be low because its atoms are heavy, so these shares needn't show which atom is held most loosely.", "A separate calculation of its harmonic spectrum, by frozen waves, found no imaginary mode at its own wavevectors."]}, "run_times": {"this_property": ["Drawing of randomly displaced supercells: 3 s on 4 vCPUs (AMD EPYC).", "r²SCAN+U single point, 74 runs (spin-polarised): from 13 s (72 atoms, 4 k-points) to 59 s (120 atoms, 2×2×2 k-mesh) on 16 vCPUs (AMD EPYC), summing to 33 min.", "PBEsol+U single point (24 atoms, 45 k-points, spin-polarised): 30 s on 4 vCPUs (AMD EPYC).", "PBEsol+U single point (24 atoms, 168 k-points, spin-polarised): 23 s on 16 vCPUs (AMD EPYC).", "PBEsol+U relaxation (24 atoms, 45 k-points, spin-polarised, 7 steps): 21 s on 16 vCPUs (AMD EPYC).", "PBEsol+U single point with band energies, 2 runs (24 atoms, 168 k-points, spin-polarised): 27 s (bands at 22 k-points) and 40 s (bands at 84 k-points) on 16 vCPUs (AMD EPYC).", "PBEsol+U DFPT permittivity and Born charges with their ground state (24 atoms, 54 k-points, further k-points of its own for the field's response, spin-polarised): 62 s on 16 vCPUs (AMD EPYC).", "phono3py and FourPhonon, phonon Boltzmann transport with three-phonon scattering and randomly sampled four-phonon processes, after a fit of force constants to given forces (24 atoms, 270 three-phonon q-points): 12 min on 16 vCPUs (AMD EPYC).", "Together these used 13 vCPU-hours."]}}